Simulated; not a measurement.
{"formula": "GdFe2", "space_group": "Fd-3m", "property": "relaxed structure and ground state", "method": {"name": "r²SCAN0", "program": "dft", "in_general": "The crystal is relaxed with density functional theory in a plane-wave PAW code, using r²SCAN0, a hybrid of r²SCAN with a quarter of exact exchange, with spin. DFT starts from a learned potential's guess (PET-MAD or PET-OMat) where that lies near the starting structure, and from the starting structure too where the guess goes far. A few collinear magnetic orders are tried wherever a moment survives, and the relaxation keeps the starting symmetry unless such an order lowers it. All this is at 0 K, for perfectly ordered crystals, without zero-point energy, spin–orbit coupling, a Hubbard U or long-range dispersion forces. Here r²SCAN relaxes each crystal first and searches its magnetic orders. r²SCAN0 then relaxes it again on a coarser k-mesh, and its energy is corrected to the usual mesh by the change that r²SCAN shows between the two. In HSE06, where we tested it, that leaves an error of about 2 meV per atom in an insulator, and up to 20 in a metal. Where both functionals give a crystal no moments and a gap of over 0.15 eV, and r²SCAN shows that the coarser mesh displaces its structure, that is corrected in the same way.", "caveats": ["In a magnetic alloy or element, r²SCAN0 has several states of the d orbitals, and one of lower symmetry may lie below this one. In our tests in HSE06 one did in four of eight such metals, by 0.04 to 0.21 eV per atom. Opposed spins can themselves lower the symmetry and reach such a state, so the difference between the two orders may be off by as much."]}, "notes": ["In a magnetic alloy or element, r²SCAN0 has several states of the d orbitals, and one of lower symmetry may lie below this one. In our tests in HSE06 one did in four of eight such metals, by 0.04 to 0.21 eV per atom. Opposed spins can themselves lower the symmetry and reach such a state, so the difference between the two orders may be off by as much.", "r²SCAN0 began from r²SCAN's result, and ran on a coarser k-mesh. Its energy is corrected to the usual mesh by the change that r²SCAN shows between the two, which in a metal leaves it uncertain by 5 to 20 meV per atom."], "structure": {"origin_choice": 2, "cell": {"a": 7.606}, "sites": [["Gd", "8a", 0.125, 0.125, 0.125], ["Fe", "16d", 0.5, 0.5, 0.5]], "relaxed_in": "r²SCAN0", "starting_structure": "a calculated one from the Materials Project", "before_relaxation": {"space_group": "Fd-3m", "origin_choice": 2, "cell": {"a": 7.38}, "sites": [["Gd", "8a", 0.125, 0.125, 0.125], ["Fe", "16d", 0.5, 0.5, 0.5]]}}, "values": {"volume_Å3_per_atom": 18.34, "density_g_per_cm3": 8.12, "formation_energy_eV_per_atom": 0.079, "band_gap_eV": 0.0, "magnetic_order": "ferrimagnetic", "net_spin_moment_μB_per_formula_unit": 3.24, "largest_atomic_spin_moment_μB": 7.87}, "notes_on_the_results": {"notes": ["Relaxed GdFe₂: space group Fd-3m, 6 atoms in the primitive cell, 18.34 Å³ per atom, 8.12 g/cm³", "Neighbours: Gd has 12 Fe at 3.15 Å and 4 Gd at 3.29 Å. Fe has 6 Fe at 2.69 Å and 6 Gd at 3.15 Å [icosahedron].", "Formation energy: 0.079 eV per atom, from hcp Gd (space group P6_3/mmc, antiferromagnetic in the lowest state that our search found in r²SCAN0, unlike the real metal) and ferromagnetic bcc Fe (space group Im-3m).", "Magnetism: ferrimagnetic, with a net moment of 3.24 μB per formula unit (μ₀M = 0.686 T). Spins are parallel out to 2.69 Å, and opposed in all of the Fe–Gd pairs at 3.15 Å and in none of the Gd–Gd pairs at 3.29 Å. The moments within atomic spheres, whose radii are about 0.4 of each atom's shortest bond and so grow with it, are Gd 7.87, Fe −3.17 μB. r²SCAN searched the magnetic orders from 11 collinear starts, and its best with opposed spins was then relaxed in r²SCAN0, as were parallel spins. In r²SCAN0 it lies 167 meV per Gd or Fe atom below them, give or take 20 on these k-meshes. In r²SCAN itself, the best order with opposed spins lies 206 meV per Gd or Fe atom below parallel spins.", "r²SCAN had relaxed the crystal to 16.77 Å³ per atom.", "Band gap (r²SCAN0): none, so it is a metal."]}, "run_times": {"this_calculation": ["r²SCAN single point, 20 runs (spin-polarised): from 5 s (6 atoms, 5×5×5 k-mesh) to 26 s (12 atoms, 256 k-points, light settings) on 4 vCPUs (AMD EPYC), summing to 4.2 min.", "r²SCAN single point, 2 runs (12 atoms, 216 k-points, spin-polarised, light settings): 14 to 26 s each on 16 vCPUs (AMD EPYC).", "r²SCAN relaxation, 3 runs (6 atoms, spin-polarised, 5 steps): from 7 s (7×7×7 k-mesh) to 18 s (432 k-points) on 4 vCPUs (AMD EPYC), summing to 42 s.", "r²SCAN relaxation (12 atoms, 245 k-points, spin-polarised, 7 steps): 54 s on 16 vCPUs (AMD EPYC).", "r²SCAN0 single point, 4 runs (6 atoms, 5×5×5 k-mesh, spin-polarised): 85 s to 2.3 min each on 16 vCPUs, summing to 7.2 min.", "PBEsol+U single point, 4 runs (6 atoms, 3×3×3 k-mesh, spin-polarised): 3 to 4 s each on 4 vCPUs (AMD EPYC), summing to 15 s.", "PBEsol+U search for the lowest filling of the orbitals, 2 runs (6 atoms, 3×3×3 k-mesh, spin-polarised, light settings): 4 to 5 s each on 4 vCPUs (AMD EPYC).", "r²SCAN0 relaxation, 3 runs (6 atoms, 5×5×5 k-mesh, spin-polarised): from 3.9 min (5 steps) to 5.0 min (2 steps) on 16 vCPUs, summing to 13 min.", "Together these used 6.1 vCPU-hours."]}}